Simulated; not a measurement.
{"formula": "Li3BaFeN3", "space_group": "R-3", "property": "effective masses", "method": {"name": "r²SCAN without spin–orbit coupling or phonons, as the bare bands' conductivity masses, averaged over each edge's carriers at 300 K", "program": "The DFT code and BoltzTraP2 26.3.1"}, "notes": ["A carrier's mass is the harmonic mean over directions.", "The distance to the next band is the least at one k-point, among the states within 0.1 eV of the edge.", "The moments are held in their order, which a real crystal may have lost at 300 K. Another order, even of nearly the same energy, can halve or double a heavy mass.", "Values are capped at 50 mₑ. A heavier mass is only rough, and the interpolation's noise can make it far too light.", "The remaining notes are on the crystal's structure and ground state.", "r²SCAN can choose the wrong magnetic order, or give one to a crystal that really has none."], "caution": "Some of these results are doubtful; see the notes after them.", "values": {"electron_mass_mₑ": 3.6, "electron_masses_by_direction_mₑ": {"in the ab plane": 2.4, "along c": "over 50"}, "electron_density_of_states_mass_mₑ": 9.6, "effective_density_of_conduction_states_at_300_K_per_cm3": 7.5e+20, "distance_to_the_next_conduction_band_of_its_spin_eV": 0.0, "hole_mass_mₑ": 5.4, "hole_masses_by_direction_mₑ": {"in the ab plane": 13, "along c": 2.4}, "hole_density_of_states_mass_mₑ": 6.8, "effective_density_of_valence_states_at_300_K_per_cm3": 4.4e+20, "distance_to_the_next_valence_band_of_its_spin_eV": 0.01}, "structure": {"cell": {"a": 5.891, "c": 20.662}, "sites": [["Li", "18f", 0.0389, 0.2948, 0.1994], ["Ba", "6c", 0, 0, 0.3436], ["Fe", "6c", 0, 0, 0.0878], ["N", "18f", 0.0057, 0.2933, 0.0962]], "relaxed_in": "r²SCAN", "starting_structure": "a calculated one, made by putting other elements into a structure from the Materials Project or the Crystallography Open Database and relaxing it with the learned potential PET-OMat"}, "ground_state": {"method": "r²SCAN", "program": "dft", "energy_above_hull_meV_per_atom": 17, "magnetic_order": "antiferromagnetic"}, "notes_on_the_results": {"notes": ["Electrons: 2.40 mₑ in the ab plane and 130 along c, with a harmonic mean of 3.57. Their density-of-states mass, with all bands and valleys, is 9.65 mₑ. At the edge's own wavevector, the next band of its spin lies 0.07 eV higher. Among the states within 0.1 eV of the edge, that vertical distance falls to zero.", "HSE06 puts a band edge in another valley, so the masses may differ from these.", "The gap of these bands, 1.18 eV, is well under HSE06's, 2.46, but HSE06 can overstate the gaps of such compounds, so either may be the nearer.", "The magnetic cell is twice as large as the crystal's primitive cell. That folds the bands, so the next band can be the same one, brought from another wavevector.", "The remaining notes are on the crystal's structure and ground state.", "Without a U, the gap in r²SCAN of a compound with moments on an open d shell can be several times too narrow."], "on_the_method": {"known_error": "We have no test on magnets or on bands as narrow as its electrons' and holes', whose masses depend strongly on the functional, and whose real carriers often hop as small polarons."}}, "run_times": {"this_property": ["r²SCAN single point with band energies, 5 runs (32 atoms, 98 k-points, spin-polarised): from 40 s (bands at 26 k-points) to 2.8 min (bands at 320 k-points) on 16 vCPUs (Intel Xeon), summing to 10 min.", "BoltzTraP2, band interpolation and Boltzmann transport (32 atoms, 20 bands, 456 irreducible k-points): 7 s on 4 vCPUs (AMD EPYC).", "Together these used 2.8 vCPU-hours."]}}